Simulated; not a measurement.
{"formula": "NpTaO6", "space_group": "C2/m", "property": "refractive index and optical absorption", "method": {"name": "r²SCAN by independent particles, moved to HSE06's gap, without excitons, local fields, phonons or spin–orbit coupling", "program": "dft", "known_error": "In our tests on 54 crystals with direct gaps over 1.2 eV, it missed the refractive index measured below the gap by 3% on average, while Abbe numbers were about a quarter too high, and absorption near the edge was often only half the measured."}, "notes": ["The onsets share the error of HSE06's gap. In our three tests on gaps that end in an empty f level, HSE06 without spin–orbit coupling lay 0 to 1.1 eV above the measured optical gap.", "Coordinates of k are in the reciprocal axes of the conventional cell.", "The remaining notes are on the crystal's structure and ground state.", "Where empty 5f levels set the gap, that in r²SCAN can be far narrower than a hybrid functional's, and we haven't tested it against measurement.", "With spin–orbit coupling a gap in r²SCAN is usually too narrow, so it needn't be nearer the real one than the gap without."], "caution": "Some of these results are doubtful; see the notes after them.", "structure": {"cell": {"a": 9.51, "b": 5.616, "c": 5.493, "beta": 125.21}, "sites": [["Np", "2a", 0, 0, 0], ["Ta", "2d", 0, 0.5, 0.5], ["O", "4i", 0.252, 0, 0.1748], ["O", "8j", 0.0389, 0.252, 0.2912]], "relaxed_in": "r²SCAN", "starting_structure": "a calculated one from the Alexandria database"}, "values": {"refractive_index_at_long_wavelengths": 2.38, "electronic_permittivity": 5.68, "refractive_index_at_589_nm": 2.56, "refractive_index_at_589_nm_by_polarisation": {"nearly perpendicular to the bc plane": 2.54, "at 4° from c": 2.56, "along b": 2.57}, "birefringence_at_long_wavelengths": 0.022, "birefringence_at_589_nm": 0.032, "abbe_number": null, "onset_of_direct_absorption_at_1_per_μm_eV": 3.24, "onset_above_band_gap_eV": 0.74, "onset_of_direct_absorption_at_10_per_μm_eV": 3.38, "direct_absorption_at_589_nm_per_μm": 0, "efficiency_of_an_ideal_solar_cell_0.5_μm_thick_by_direct_absorption_percent": 2.9}, "ground_state": {"method": "r²SCAN", "program": "dft", "energy_above_hull_meV_per_atom": 128, "magnetic_order": "none"}, "notes_on_the_results": {"notes": ["Every transition is moved up by 1.53 eV, which makes the least direct gap 2.67 eV, as in HSE06. The band gap in HSE06 is 2.51 eV, and without phonons nothing is absorbed between the two.", "The transition across r²SCAN's least direct gap, at a point near k = (0.25, 0, 0.15), is forbidden or nearly so: its Kane energy 2|p|²/m is under 0.01 eV. No transition at that point up to 3.0 eV higher has a mean Kane energy of 1 eV.", "Direct absorption that is under 1 per μm, but can still matter in a thick piece, begins at the least direct gap of 2.67 eV.", "The polarisations' onsets lie close together: their spread, from where one reaches 1 per μm to where all do, is 0.05 eV.", "Up to 10 eV, the mean ε₂, smoothed by 0.1 eV, has peaks of 8.9 at 3.7 eV, 10 at 5.6 eV and 7.4 at 7.6 eV.", "The mean index rises by 0.1676 from 656 to 486 nm, for an Abbe number of 9.3, which doesn't count, since the crystal absorbs at or near those wavelengths.", "Sunlight (AM1.5G) offers 6.1 mA/cm² above the band gap of 2.51 eV, of which a film 500 nm thick on a mirror, with no reflection at its front, absorbs 1.5 by direct transitions. With only the radiative loss of a perfect absorber with that gap, a film's efficiency would be 2.9%. That is as uncertain as the absorption near the edge.", "The shift exceeds the gap that it corrects, so the strength of the absorption near the edge is uncertain. With an empty 5f shell, the real absorption can begin far under HSE06's gap. UO₃'s begins about 1 eV under it (Wei et al., Chem. Sci. 16, 6744, 2025), and uranyl salts absorb from 2.5 eV (Skrodzki et al., Sci. Rep. 8, 11629, 2018), though our HSE06 gives UO₂F₂ a gap of 5.0 eV. If p, d or f levels of Np form a band edge, spin–orbit coupling mixes them, which can brighten a weak or forbidden transition, though not one that parity forbids. r²SCAN misplaces the f levels of Np, so the transitions from or to them are unreliable.", "Spin–orbit coupling, which is left out, narrows the least direct gap by 0.29 eV, and may move the onsets by as much."]}, "run_times": {"this_property": ["HSE06 single point with band energies (8 atoms, 5×5×5 k-mesh, bands at 9 k-points): 87 s on 16 vCPUs (Intel Xeon).", "r²SCAN single point with independent-particle optics, 2 runs (8 atoms, 5×5×5 k-mesh): 19 s (1 k-point for the optics, 29 empty bands) and 6.4 min (43 empty bands, k·p interpolation between the k-points) on 4 vCPUs (Intel Xeon).", "Together these used 50 vCPU-minutes."]}}